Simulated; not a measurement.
{"formula": "Ca2CrWO6", "space_group": "P-1", "property": "band gap", "method": {"name": "HSE06, without phonons or spin–orbit coupling", "program": "dft", "known_error": "In our tests on 44 magnetic insulators of 3d metals, HSE06 missed the measured gap, mostly an edge of absorption, by 0.7 eV on average, and was usually too wide."}, "notes": ["Whether the gap is direct is judged in the zone of the magnetic cell, which is twice as large as the crystal's primitive cell and folds its bands.", "Spin–orbit coupling, which is left out, may change this gap.", "An atomic sphere holds only a third to three quarters of a 4d or 5d ion's spin.", "The remaining notes are on the crystal's structure and ground state.", "The gap in r²SCAN+U may be too narrow, but a U on Mo or W can also open a gap in a crystal that is really a metal.", "The magnetic orders were compared without spin–orbit coupling, which is strong on W, and can change which is lowest.", "r²SCAN+U can choose the wrong magnetic order, or give one to a crystal that really has none."], "caution": "Some of these results are doubtful; see the notes after them.", "structure": {"cell": {"a": 5.406, "b": 5.42, "c": 5.432, "alpha": 119.19, "beta": 119.31, "gamma": 90.79}, "sites": [["Ca", "2i", 0.2609, 0.7632, 0.5059], ["Cr", "1a", 0, 0, 0], ["W", "1e", 0.5, 0.5, 0], ["O", "2i", 0.158, 0.6608, 0.9164], ["O", "2i", 0.297, 0.202, 0.4967], ["O", "2i", 0.3068, 0.2035, 0.0013]], "relaxed_in": "r²SCAN+U (U = 1 eV on Cr and 3 eV on W)", "starting_structure": "a calculated one from the Materials Project"}, "values": {"band_gap_eV": 0.96, "gap_type": "indirect, but nearly direct", "least_direct_gap_eV": 0.99, "band_gap_with_spin_orbit_eV": null, "sizes_of_the_largest_moments_within_atomic_spheres_μB": {"Cr": 2.37, "W": 0.4}}, "measured": ["Measured on Ca2CrWO6 (P21/c): ordered moment -0.22 μB (powder, for W, XMCD sum rules)."], "ground_state": {"method": "r²SCAN+U", "program": "dft", "energy_above_hull_meV_per_atom": 42, "band_gap_eV": 0.91, "band_gap_with_spin_orbit_eV": 0.92, "magnetic_order": "antiferromagnetic"}, "notes_on_the_results": {"notes": ["HSE06 can hold up moments and open a false gap in a compound of a 4d or 5d metal that is really a metal, as many ruthenates and molybdates are.", "HSE06 with spin–orbit coupling isn't set up here for magnets. The change that the coupling makes in r²SCAN+U would leave a gap of 0.98 eV, but what it does to this partly filled shell there needn't hold in HSE06.", "The remaining notes are on the crystal's structure and ground state.", "The crystal's relaxation moved far from the starting structure.", "The crystal's relaxation began in space group P1 with 10 atoms in the primitive cell, and ended within 0.03 Å of the higher symmetry of space group P-1.", "Another structure of this formula, one from the Materials Project in space group P2_1/c, lies 18 meV per atom below the crystal.", "The lowest calculated mixture of competing phases rests on the fitted energy of W, with which that metal's compounds are usually off by 0.1 eV for each of its atoms, and seldom by over 0.3. Alloys and other metal-rich compounds of W are left out in r²SCAN+U, and one of them might lower the mixture."]}, "run_times": {"this_property": ["HSE06 single point with band energies, 2 runs (20 atoms, 32 k-points, bands at 1 k-point, spin-polarised): 45 to 47 s each on 16 vCPUs (AMD EPYC).", "PBEsol+U single point, 2 runs (20 atoms, 12 k-points, spin-polarised): 8 to 11 s each on 4 vCPUs (AMD EPYC).", "PBEsol+U search for the lowest filling of the orbitals (20 atoms, 12 k-points, spin-polarised, light settings): 39 s on 4 vCPUs (AMD EPYC).", "Together these used 28 vCPU-minutes."]}}